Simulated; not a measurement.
{"formula": "SrCu4Sb2", "space_group": "P4_2/mnm", "property": "electric field gradients and quadrupole couplings", "method": {"name": "r²SCAN", "program": "dft", "known_error": "In our tests on 74 crystals, 83 quadrupole couplings of various elements lay typically 10% from the measured ones, and within 25% four times in five, though small ones can be far off."}, "notes": ["The gradients are for atoms at rest. Vzz is the tensor's principal value of largest size. A coupling is the size of eQVzz/h, for the isotope's tabulated quadrupole moment Q (Stone, IAEA, INDC(NDS)-0833, 2021).", "Spin–orbit coupling is left out, which can move the gradients at and beside Sb. In our tests it moved some heavy elements' by next to nothing, and Bi's in Bi₂Se₃ by over half."], "caution": "Some of these results are doubtful; see the notes after them.", "structure": {"cell": {"a": 8.098, "c": 4.075}, "sites": [["Sr", "2a", 0, 0, 0], ["Cu", "8i", 0.1367, 0.5768, 0], ["Sb", "4f", 0.2772, 0.2772, 0]], "relaxed_in": "r²SCAN", "starting_structure": "a guess, made by putting other elements into a known structure and scaling its cell"}, "values": {"sites": {"Sr": {"Vzz_1e21_V_per_m2": -2.97, "asymmetry": 0.42, "isotope": "87Sr", "quadrupole_coupling_size_MHz": 21.9, "highest_NQR_line_MHz": 3.59}, "Cu": {"Vzz_1e21_V_per_m2": -0.67, "asymmetry": 0.48, "Vzz_axis": "along c", "isotope": "63Cu", "quadrupole_coupling_size_MHz": 3.57, "highest_NQR_line_MHz": 1.85}, "Sb": {"Vzz_1e21_V_per_m2": -27.1, "asymmetry": 0.57, "isotope": "121Sb", "quadrupole_coupling_size_MHz": 356, "highest_NQR_line_MHz": 101}}}, "ground_state": {"method": "r²SCAN", "program": "dft", "energy_above_hull_meV_per_atom": 116, "magnetic_order": "none"}, "notes_on_the_results": {"notes": ["By Löwdin's projections, Cu's d orbitals hold 9.79 electrons, and dxy + dx²−y² − (dxz + dyz)/2 − dz² is +0.02, with z along the axis of Vzz. These counts move charge from anions to cations, so they compare only between sites with like neighbours, and to about 0.03 electron. A positive imbalance makes Vzz more positive, but uneven p orbitals, which aren't counted, often outweigh it.", "At Sr and Sb, a coarser mesh of k-points may change the gradient by up to a quarter, or by 0.04 × 10²¹ V/m² where it is small.", "The remaining notes are on the crystal's structure and ground state.", "Another structure of this formula, one built by analogy with a form of SrAg₄Sb₂, in space group R-3m, lies 52 meV per atom below the crystal."]}, "run_times": {"this_property": ["r²SCAN single point with electric field gradients (14 atoms, 704 k-points): 16 s on 16 vCPUs (Intel Xeon).", "r²SCAN single point with electric field gradients (14 atoms, 350 k-points): 25 s on 4 vCPUs (AMD EPYC).", "r²SCAN single point (14 atoms, 350 k-points): 38 s on 4 vCPUs (AMD EPYC).", "Together these used 8.5 vCPU-minutes."]}}